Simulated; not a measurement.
{"material": "amorphous SiO₂/largely crystalline HfO₂ with an oxide layer of 50% Pr and 50% W", "family": "dipole layers between amorphous silica and largely crystalline hafnia", "design": {"dopant": "Pr", "codopant": "W", "share": 50}, "added_cations_1e14_per_cm2": {"Pr": 3.63, "W": 3.63}, "method": "Learned potentials made this structure. NEP89 quenched the two films, and PET-MAD relaxed them, and then, with every mass set to 25 u, melted the middle of the stack at 5000 K, held it at 3200 K for 4.5 ps, cooled it to 1400 K in 9 ps and then to 100 K, and relaxed it. r²SCAN in our DFT code at 500 eV (PAW, Γ point, dipole correction) then relaxed it for up to 12 steps, towards 0.12 eV/Å. Atoms tagged 0 stayed where the potentials put them, and those tagged 2 moved as one body. The undoped stacks' and crystalline oxides' values were calculated beforehand in our DFT code, with the same PAW files. A threshold shift is the vacuum step of a blank, which is the same stack with a layer of HfO₂, less this stack's. The learned potential is poor for open 4f shells, so it melted La in place of Pr, and only the DFT relaxation tells the two apart. There Pr is trivalent, with its 4f electrons held in the core, so their levels are left out of the gap.", "check_against_measurements": "This method missed its check: for six elements, differences between mean shifts were 0.32 V off, where 0.25 was allowed and predicting no change gives 0.44. That supports a large change's direction, and not its size. The other quantities are unchecked. No measured shift was compared for Pr. No measured shift was compared for W.", "limits": "There is no silicon channel, gate metal or fixed charge, and the layer was put at the interface by hand. The potentials have no explicit long-range electrostatics. PET-MAD's energies favour large dipoles more than r²SCAN's do, so it probably exaggerates differences between layers. The slab's free faces can set its gap. The melt's height is fixed by an assumed volume for each oxide, which the added thickness mostly repeats.", "note": "This is one small glass. Its step scatters from glass to glass by 0.6 to 1.2 V, depending on the layer, so only the mean of many is a prediction. A state's shares are as our DFT code divides it among the atoms, and another division would give other shares.", "caution": "Some of these results are doubtful; see the notes after them.", "zero_of_the_shifts": "The blank only adds HfO₂ to HfO₂, which should shift nothing, yet its vacuum step lies 0.26 ± 0.05 V from that of the stack with no layer, for an unknown cause. So the zero of these shifts is unsure by about that much, and those from the blank were mostly more negative than the measured ones.", "threshold_shift_of_all_cells_V": {"mean": -0.408, "standard_error": 0.081, "cells": 127, "mean_from_the_stack_with_no_layer": -0.145}, "r2SCAN": {"vacuum_step_hafnia_less_silica_eV": -0.863, "slab_gap_eV": 3.317, "highest_filled_state_shares": {"O": 0.95, "Si": 0.0, "Hf": 0.05, "Pr": 0.0, "W": 0.0}, "lowest_empty_state_shares": {"O": 0.38, "Si": 0.0, "Hf": 0.07, "Pr": 0.02, "W": 0.53}, "threshold_shift_V": -0.153, "largest_force_left_eV_per_angstrom": 0.106, "dopants": {"Pr": {"effective_coordination_number": 5.52, "oxygen_bond_angstrom": 2.417, "share_of_its_oxygens_on_Si": 0.22, "share_of_its_oxygens_on_Hf": 0.48}, "W": {"effective_coordination_number": 4.23, "oxygen_bond_angstrom": 1.816, "share_of_its_oxygens_on_Si": 0.06, "share_of_its_oxygens_on_Hf": 0.56}}, "Si_O_Si_bridges": 44, "oxygens_on_one_Si": 8, "O_O_bonds": 0}, "structure_from_the_learned_potentials": {"cell_angstrom": [10.5, 10.5, 30.0], "elements": "O Si O O O Si Si Si Si O O Si O O O O Si O O O O O O Si O Si O O O O O Si O O O O Si O O Si O O Si O Si Si O O O Si Si Si Si O Si Si O Si O O O Si Si O O O O O O O O O O Hf O O O Hf Hf Hf O O O Hf O O O O Hf Hf Hf Hf O Hf Hf O O O O O Hf Hf O O O Hf Hf Hf O O O O O O O Hf O O O O O O O Hf O O Hf Hf Hf O O Hf O O O O Hf O O O O O O Hf O O O Pr O O W O O W Pr Pr W O W O O O Pr O O O O O O O", "tags": "10011101111111000001100011010111011110101011100001010001110100000111000122221112212121111111212211222121222122221112111221121212211122112211221211111111111111111111111111", "positions_angstrom": [[4.439, 10.01, 12.007], [4.524, 10.298, 5.794], [1.972, 4.996, 6.34], [3.024, 10.152, 9.782], [2.441, 3.86, 11.99], [3.849, 3.143, 11.667], [3.104, 3.962, 6.91], [9.884, 5.787, 13.389], [5.772, 9.531, 11.164], [0.414, 8.185, 10.732], [7.218, 5.991, 14.593], [10.282, 8.339, 12.25], [3.575, 1.746, 10.962], [8.132, 3.944, 10.937], [4.598, 0.019, 7.432], [3.506, 0.895, 5.13], [0.924, 6.164, 6.805], [7.426, 4.479, 6.187], [9.435, 8.549, 8.504], [9.253, 4.305, 13.197], [6.966, 0.035, 11.576], [1.912, 10.171, 6.735], [0.801, 6.593, 8.374], [9.848, 1.529, 6.138], [9.924, 6.174, 14.992], [8.304, 3.282, 12.381], [3.828, 8.836, 5.569], [8.965, 1.791, 12.03], [4.62, 3.964, 6.243], [1.207, 3.434, 14.362], [7.125, 6.142, 10.113], [10.324, 7.423, 9.391], [3.237, 8.404, 8.088], [4.518, 2.933, 13.115], [5.511, 5.682, 12.291], [4.704, 6.273, 9.804], [3.106, 0.256, 11.277], [7.57, 10.186, 7.387], [7.014, 3.108, 13.294], [2.565, 8.672, 6.614], [9.448, 9.772, 12.2], [9.697, 3.078, 6.544], [5.718, 2.748, 14.201], [6.066, 8.019, 11.576], [5.833, 6.531, 10.974], [2.15, 1.126, 6.013], [9.974, 0.565, 7.451], [9.91, 5.659, 6.421], [6.497, 2.114, 6.774], [4.711, 4.739, 9.221], [7.138, 0.727, 6.203], [8.548, 0.34, 11.355], [8.919, 4.444, 6.892], [8.658, 4.427, 8.511], [4.135, 9.626, 8.716], [8.363, 5.156, 9.902], [5.498, 9.464, 9.571], [1.968, 4.519, 13.413], [6.092, 4.233, 8.389], [0.695, 8.431, 13.595], [2.488, 2.455, 6.909], [8.942, 10.105, 8.269], [6.124, 3.7, 6.846], [1.508, 7.546, 6.131], [8.492, 1.073, 5.358], [9.578, 6.18, 10.098], [8.804, 0.264, 9.763], [0.918, 5.665, 12.926], [3.309, 4.565, 8.375], [6.03, 0.002, 5.258], [0.724, 1.404, 5.281], [4.762, 3.835, 10.547], [3.657, 2.663, 23.052], [5.408, 3.779, 23.333], [0.161, 5.19, 22.851], [5.401, 5.15, 24.802], [7.487, 3.028, 19.424], [7.234, 7.98, 20.742], [1.828, 7.58, 18.784], [7.16, 1.196, 24.442], [7.158, 10.44, 22.861], [8.977, 8.217, 16.217], [1.906, 10.4, 24.814], [2.519, 2.241, 19.852], [7.155, 7.914, 23.043], [5.505, 9.047, 21.296], [1.928, 6.382, 20.632], [9.899, 2.648, 17.58], [5.071, 5.815, 14.178], [3.708, 9.698, 20.779], [9.559, 2.616, 19.467], [0.495, 8.039, 15.599], [3.646, 5.19, 22.851], [10.486, 9.929, 20.323], [8.911, 3.778, 23.336], [8.904, 5.153, 24.803], [0.724, 1.471, 20.275], [2.235, 8.733, 16.389], [8.913, 10.401, 24.812], [5.408, 10.401, 24.816], [5.405, 9.031, 23.343], [3.61, 5.181, 20.572], [3.654, 10.439, 22.859], [1.828, 9.296, 21.213], [0.16, 2.663, 23.054], [3.651, 6.441, 24.437], [1.908, 3.781, 23.339], [10.415, 5.817, 20.715], [0.159, 10.441, 22.855], [0.154, 7.915, 23.046], [5.411, 2.343, 24.862], [1.9, 7.594, 24.866], [8.942, 0.628, 19.606], [5.327, 3.992, 21.239], [4.033, 0.985, 20.092], [3.659, 1.194, 24.442], [8.804, 1.282, 14.713], [3.437, 6.194, 18.659], [6.426, 7.335, 16.786], [1.91, 2.343, 24.87], [5.406, 7.591, 24.864], [3.166, 5.287, 14.144], [5.322, 2.203, 17.505], [7.153, 6.444, 24.432], [0.9, 6.744, 17.2], [7.15, 5.189, 22.847], [5.22, 7.19, 18.472], [8.906, 9.031, 23.339], [0.16, 1.192, 24.443], [5.438, 3.955, 15.337], [3.766, 8.553, 19.145], [7.133, 4.605, 20.631], [7.162, 2.664, 23.049], [8.901, 7.593, 24.863], [0.195, 4.511, 19.289], [2.238, 3.767, 21.161], [1.904, 9.031, 23.34], [3.653, 7.914, 23.052], [4.224, 10.297, 17.226], [3.77, 3.695, 19.084], [1.904, 5.151, 24.813], [8.909, 2.344, 24.869], [8.344, 6.306, 20.439], [0.154, 6.445, 24.436], [2.197, 1.642, 17.926], [7.266, 9.445, 14.592], [5.708, 6.377, 20.267], [4.754, 9.802, 14.689], [0.052, 7.766, 19.773], [7.636, 0.247, 17.072], [2.496, 0.02, 17.089], [9.271, 7.07, 12.583], [5.678, 5.152, 17.855], [4.614, 3.797, 17.314], [6.608, 0.804, 19.049], [0.515, 4.365, 16.76], [8.459, 10.292, 15.593], [4.706, 7.616, 14.639], [7.931, 6.655, 16.086], [1.349, 9.714, 18.567], [5.729, 1.312, 14.824], [10.392, 10.042, 15.664], [0.618, 1.168, 13.892], [1.875, 0.205, 12.259], [8.842, 9.039, 21.237], [8.502, 5.412, 17.151], [6.651, 8.657, 19.02], [9.023, 3.965, 21.227], [2.45, 0.642, 15.396], [3.009, 4.0, 16.603]]}, "structure_after_r2SCAN": {"cell_angstrom": [10.5, 10.5, 30.0], "elements": "O Si O O O Si Si Si Si O O Si O O O O Si O O O O O O Si O Si O O O O O Si O O O O Si O O Si O O Si O Si Si O O O Si Si Si Si O Si Si O Si O O O Si Si O O O O O O O O O O Hf O O O Hf Hf Hf O O O Hf O O O O Hf Hf Hf Hf O Hf Hf O O O O O Hf Hf O O O Hf Hf Hf O O O O O O O Hf O O O O O O O Hf O O Hf Hf Hf O O Hf O O O O Hf O O O O O O Hf O O O Pr O O W O O W Pr Pr W O W O O O Pr O O O O O O O", "tags": "10011101111111000001100011010111011110101011100001010001110100000111000122221112212121111111212211222121222122221112111221121212211122112211221211111111111111111111111111", "positions_angstrom": [[4.473, 9.913, 12.024], [4.524, 10.298, 5.794], [1.972, 4.996, 6.34], [3.017, 10.107, 9.795], [2.47, 3.554, 12.025], [3.951, 3.028, 11.64], [3.104, 3.962, 6.91], [10.094, 5.753, 13.296], [5.828, 9.544, 11.146], [0.47, 8.206, 10.668], [7.474, 5.844, 14.64], [10.369, 8.34, 12.187], [3.858, 1.63, 10.89], [8.101, 4.02, 10.94], [4.598, 0.019, 7.432], [3.506, 0.895, 5.13], [0.924, 6.164, 6.805], [7.426, 4.479, 6.187], [9.435, 8.549, 8.504], [9.426, 4.28, 13.106], [7.007, 0.059, 11.579], [1.912, 10.171, 6.735], [0.801, 6.593, 8.374], [9.848, 1.529, 6.138], [10.238, 6.13, 14.9], [8.415, 3.287, 12.325], [3.828, 8.836, 5.569], [9.062, 1.813, 11.912], [4.62, 3.964, 6.243], [1.343, 3.589, 14.415], [7.175, 6.231, 9.963], [10.335, 7.433, 9.375], [3.237, 8.404, 8.088], [4.687, 2.876, 13.05], [5.796, 5.683, 12.256], [4.737, 6.288, 9.823], [3.183, 0.227, 11.275], [7.57, 10.186, 7.387], [7.175, 3.059, 13.284], [2.565, 8.672, 6.614], [9.489, 9.744, 12.172], [9.697, 3.078, 6.544], [5.871, 2.592, 14.12], [6.163, 8.04, 11.542], [5.935, 6.553, 10.928], [2.15, 1.126, 6.013], [9.974, 0.565, 7.451], [9.91, 5.659, 6.421], [6.497, 2.114, 6.774], [4.713, 4.76, 9.219], [7.138, 0.727, 6.203], [8.601, 0.336, 11.348], [8.919, 4.444, 6.892], [8.658, 4.427, 8.511], [4.135, 9.626, 8.716], [8.384, 5.193, 9.881], [5.508, 9.493, 9.564], [2.125, 4.503, 13.319], [6.092, 4.233, 8.389], [0.909, 8.384, 13.418], [2.488, 2.455, 6.909], [8.942, 10.105, 8.269], [6.124, 3.7, 6.846], [1.508, 7.546, 6.131], [8.492, 1.073, 5.358], [9.618, 6.185, 10.104], [8.813, 0.25, 9.753], [1.091, 5.61, 12.719], [3.309, 4.565, 8.375], [6.03, 0.002, 5.258], [0.724, 1.404, 5.281], [4.738, 3.886, 10.556], [4.065, 2.639, 22.95], [5.815, 3.755, 23.231], [0.568, 5.165, 22.749], [5.808, 5.126, 24.7], [7.908, 3.045, 19.304], [7.637, 7.982, 20.633], [2.224, 7.581, 18.754], [7.568, 1.172, 24.341], [7.565, 10.416, 22.759], [9.324, 8.214, 15.999], [2.314, 10.376, 24.713], [2.974, 2.214, 19.812], [7.562, 7.889, 22.942], [5.866, 8.934, 21.214], [2.304, 6.375, 20.596], [10.336, 2.631, 17.456], [5.33, 5.658, 14.151], [4.132, 9.685, 20.67], [9.988, 2.606, 19.322], [0.863, 8.122, 15.42], [4.053, 5.166, 22.749], [10.856, 9.921, 20.182], [9.318, 3.754, 23.234], [9.311, 5.129, 24.701], [1.151, 1.442, 20.141], [2.631, 8.962, 15.82], [9.32, 10.376, 24.711], [5.815, 10.377, 24.714], [5.812, 9.007, 23.241], [3.996, 5.176, 20.495], [4.062, 10.415, 22.757], [2.236, 9.296, 21.045], [0.567, 2.639, 22.952], [4.058, 6.417, 24.335], [2.315, 3.756, 23.238], [10.807, 5.793, 20.636], [0.566, 10.417, 22.753], [0.561, 7.891, 22.945], [5.819, 2.319, 24.76], [2.307, 7.57, 24.764], [9.339, 0.626, 19.472], [5.741, 4.003, 21.138], [4.523, 0.975, 20.032], [4.066, 1.17, 24.341], [8.947, 1.185, 14.516], [3.823, 6.22, 18.648], [6.947, 7.381, 16.815], [2.318, 2.319, 24.768], [5.813, 7.567, 24.763], [3.393, 5.27, 13.901], [5.647, 2.209, 17.447], [7.56, 6.42, 24.33], [1.391, 6.903, 17.05], [7.558, 5.165, 22.745], [5.598, 7.227, 18.354], [9.313, 9.007, 23.237], [0.567, 1.168, 24.341], [5.609, 3.804, 15.252], [4.139, 8.603, 18.992], [7.555, 4.601, 20.536], [7.569, 2.64, 22.947], [9.308, 7.569, 24.762], [0.605, 4.533, 19.176], [2.627, 3.755, 21.082], [2.311, 9.007, 23.238], [4.06, 7.89, 22.95], [4.534, 10.289, 16.961], [4.138, 3.709, 19.017], [2.312, 5.127, 24.711], [9.316, 2.32, 24.768], [8.765, 6.308, 20.382], [0.561, 6.421, 24.334], [2.683, 1.64, 17.911], [7.414, 9.322, 14.534], [6.174, 6.349, 20.073], [4.912, 9.575, 14.6], [0.432, 7.766, 19.677], [7.974, 0.203, 16.942], [2.803, 0.104, 16.907], [9.405, 7.049, 12.572], [5.92, 5.201, 17.579], [4.89, 3.786, 17.195], [6.985, 0.851, 18.892], [0.849, 4.502, 16.678], [8.683, 10.192, 15.426], [5.037, 7.346, 14.921], [8.325, 6.601, 16.009], [1.7, 9.662, 18.278], [5.863, 1.145, 14.689], [10.655, 10.081, 15.465], [0.781, 1.351, 13.892], [1.948, 0.316, 12.236], [9.243, 9.046, 21.132], [8.942, 5.423, 17.134], [6.998, 8.739, 18.967], [9.447, 3.95, 21.126], [2.611, 0.972, 15.344], [3.257, 4.057, 16.57]]}, "notes_on_the_results": {"known_limit": "Where our DFT code holds a lanthanide's 4f shell in the core, it uses pslibrary's PAW files with an added f projector. That projector was set by agreement with VASP, so a repeat in VASP isn't wholly independent. "}, "run_times": ["melt and quench of 2 cells with the learned potential PET-MAD, 64 runs (170 atoms): 2,576 to 5,684 s each on 4 vCPUs (AMD EPYC, Intel Xeon).", "r²SCAN relaxation in our DFT code, 128 runs (170 atoms): 158 to 1,750 s each on 16 vCPUs (AMD EPYC, Intel Xeon).", "HSE06 single point in our DFT code, 4 runs (170 atoms): 580 to 999 s each on 16 vCPUs (AMD EPYC, Intel Xeon)."]}